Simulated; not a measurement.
{"formula": "YTiNi2", "space_group": "P4/mmm", "property": "electric field gradients and quadrupole couplings", "method": {"name": "r²SCAN", "program": "our DFT code", "known_error": "In our tests on 74 crystals, 83 quadrupole couplings of various elements lay typically 10% from the measured ones, and within 25% four times in five, though small ones can be far off."}, "notes": ["The gradients are for atoms at rest. Vzz is the tensor's principal value of largest size. A coupling is the size of eQVzz/h, for the isotope's tabulated quadrupole moment Q (Stone, IAEA, INDC(NDS)-0833, 2021).", "The gradient at Ni is less sure than the known error says. In our repeats of gradients over 0.3 × 10²¹ V/m² that passed our other checks, our DFT code's and VASP's sizes differed by over a quarter at 17 of 48 sites of Ni and 12 of 44 of Ir, against 4% of all others."], "caution": "Some of these results are doubtful; see the notes after them.", "values": {"sites": {"Y": {"Vzz_1e21_V_per_m2": -13.4, "asymmetry": 0.0}, "Ti": {"Vzz_1e21_V_per_m2": 3.32, "asymmetry": 0.0, "Vzz_axis": "along c", "isotope": "49Ti", "quadrupole_coupling_size_MHz": 19.9, "highest_NQR_line_MHz": 4.25}, "Ni": {"Vzz_1e21_V_per_m2": -5.3, "asymmetry": 0.0, "isotope": "61Ni", "quadrupole_coupling_size_MHz": 20.8, "highest_NQR_line_MHz": 10.4}}}, "structure": {"cell": {"a": 3.092, "c": 6.711}, "sites": [["Y", "1a", 0, 0, 0], ["Ti", "1b", 0, 0, 0.5], ["Ni", "2h", 0.5, 0.5, 0.307]], "relaxed_in": "r²SCAN", "starting_structure": "a calculated one from the Alexandria database"}, "ground_state": {"method": "r²SCAN", "program": "our DFT code", "energy_above_hull_meV_per_atom": 59, "magnetic_order": "none"}, "notes_on_the_results": {"notes": ["At Y and Ni, a coarser mesh of k-points may change the gradient by up to a quarter, or by 0.04 × 10²¹ V/m² where it is small."]}, "run_times": {"this_property": ["Our DFT code, r²SCAN single point with electric field gradients (4 atoms, 15,552 k-points): 15 s on 16 vCPUs (Intel Xeon).", "Our DFT code, r²SCAN single point with electric field gradients (4 atoms, 6,084 k-points): 19 s on 4 vCPUs (AMD EPYC).", "Together these used 5.3 vCPU-minutes."]}}